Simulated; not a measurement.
{"step": "CCHCHCHC* → CCHCHCC* + H*", "face": "Mo(110)", "about": "Part of a network of reactions for the thermal atomic layer deposition of Mo on itself. The slab was cut from the crystal at rev-vdW-DF2's lattice (a = 3.149 Å), and is 6.7 Å thick, with its lowest 50% of atoms held. In rev-vdW-DF2's tests of this slab with Cl, CO and an adatom, a finer k-mesh than the energies' moved an energy of adsorption by up to 0.03 eV (1.5%), a wider cell (where the site was the same) by 0.02 eV (0.8%), and more held layers by 0.02 eV (0.9%), where the percentages are of those energies' mean size. ", "method": "Plane-wave PAW DFT in our DFT code. rev-vdW-DF2 made the structures and vibrations, from starts that learned potentials proposed, and r²SCAN+rVV10, optB88-vdW and RPBE are single points on those structures. optB88-vdW is close kin to rev-vdW-DF2, so their agreement shows little, and RPBE has no dispersion, so it binds large fragments too weakly. A star marks what is adsorbed. Each fragment is alone in its cell on a clean face, where a film that grows is crowded and rough. Energies are electronic, with no zero-point energy unless they say so. The slab is Mo64, with its lowest 32 atoms held, in a cell of 1.12 nm² by 22.5 Å, with a dipole correction. Its k-mesh is 2×2 shifted for structures and 3×3 for energies, which are extrapolated from a Gaussian smearing of 0.2 eV. Each energy had a search for lower electronic states. rev-vdW-DF2's also tested for a magnet, and the other methods have spin only where it found one. Wavenumbers are with the slab held still, so by the reduced mass the stretch of a bond to one of its atoms is too low, by up to about half where that atom is much the lighter. Reactants and products are each at their lowest found, and apart, from runs that aren't among those timed here. Atoms count as bonded within 1.22 times the sum of their covalent radii plus 0.1 Å, and hollows of different stacking aren't told apart.", "search": "The learned potential PET-MAD began 18 scans and 40 guesses with the bonds half made, and refined the lowest, which it also tried at 24 other places. Another learned potential climbed from 32 copies of the lowest tops. DFT tried 4 of the lowest paths, and a lower one may exist. Moves between sites and conformers are taken to be faster than the step. One calculator jumped between all these structures, which is the likely cause of any warning on its trajectory's energy.", "known_errors": ["Against 15 barriers of small molecules on Ru, Rh, Ir and NiAl, derived from measurements (three are those of functionals that match molecular beams, one of them RPBE), the mean absolute error was 0.41 eV (46% of the mean size) in rev-vdW-DF2, 0.50 (55%) in r²SCAN+rVV10, 0.35 (39%) in optB88-vdW and 0.16 (18%) in RPBE. On average rev-vdW-DF2 put the 7 from the gas 0.56 eV (77%) too low, the 5 splittings on the surface 0.29 eV (31%) too low and the 3 recombinations 0.28 eV (22%) too high. In rev-vdW-DF2, 29 differences between them of over 0.2 eV (0.87 on average) were 58% off, and 86% had the right sign. So rev-vdW-DF2 missed our pass mark (0.2 eV and 25%, with differences under 50% off and 85% right in sign). RPBE met it. Trends between faces are barely tested. No measured case had a halogen, a precursor or a large ligand, or was on Mo or a silicide.", "A random 162 steps were searched again on PET-MAD alone, about three times as hard and from another seed. In rev-vdW-DF2 its top was over 0.1 eV lower (about 14% of a typical barrier) in 24, and that much higher in 11. Only 10 of the lower ones were converged saddles that lead to the products, and those were at most 0.5 eV lower.", "As a test of the program alone, VASP made r²SCAN+rVV10 single points on the same structures for 1099 steps of smaller fragments without spin. Its barriers differed from our DFT code's by a mean 0.004 eV (0.6% of their mean size), and by at most 0.03."], "outcome": "The top is a saddle that was converged on DFT's forces, with a negative curvature along its mode. DFT relaxations from its two sides gave the structures before and after it. Those could stop at 0.05 eV/Å, so either may be a shelf and no true minimum.", "top_above_the_reactants_eV": {"rev-vdW-DF2": 0.6, "r²SCAN+rVV10": 0.59, "optB88-vdW": 0.69, "RPBE": 0.72, "range": "0.13 eV, 20% of their mean size (0.10 eV without RPBE)"}, "reaction_energy_eV": {"rev-vdW-DF2": -0.39, "r²SCAN+rVV10": -0.49, "optB88-vdW": -0.32, "RPBE": -0.3, "range": "0.19 eV, 51% of their mean size (0.17 eV without RPBE)", "signs": "agree"}, "rates": {"about": "By transition-state theory, at kT/h over the highest in free energy of the top and the two sides, with no tunnelling, diffusion or count of equivalent paths. Where two fragments meet, a constant is per site, and is to be multiplied by both coverages. The adsorbate's atoms vibrate harmonically on a rigid slab, with imaginary modes and those under 50 cm⁻¹ raised to that, which understates the entropy of what is loosely bound.", "°C": [200, 300, 400], "forward": {"rev-vdW-DF2_zero_point_change_to_the_top_eV": -0.14, "rev-vdW-DF2_prefactor_over_the_top_at_300_°C_per_s": "4.6e+12", "log10_rate_constant_per_s": {"rev-vdW-DF2": [7.7, 8.6, 9.3], "r²SCAN+rVV10": [7.8, 8.7, 9.3], "optB88-vdW": [6.7, 7.8, 8.6], "RPBE": [6.5, 7.6, 8.4], "range": [1.3, 1.1, 0.9], "range_without_RPBE": [1.1, 0.9, 0.7]}}, "backward": {"rev-vdW-DF2_zero_point_change_to_the_top_eV": -0.01, "rev-vdW-DF2_prefactor_over_the_top_at_300_°C_per_s": "6.9e+12", "log10_rate_constant_per_s": {"rev-vdW-DF2": [2.3, 4.2, 5.5], "r²SCAN+rVV10": [1.4, 3.4, 4.9], "optB88-vdW": [2.1, 4.0, 5.3], "RPBE": [2.1, 4.0, 5.3], "range": [0.9, 0.8, 0.6], "range_without_RPBE": [0.9, 0.8, 0.6]}}}, "in_rev-vdW-DF2": {"apart": {"CCHCHCHC*": "C to 3 Mo (×2); C to 1 Mo (×2)", "CCHCHCC*": "C to 3 Mo (×3); C to 1 Mo (×2)", "H*": "H to 3 Mo"}, "along_the_path": {"before": {"eV_against_the_top_on_the_structures_mesh": -0.14, "parting_C6–H7_Å": 1.14, "bonded": "C to 3 Mo (×2); C to 1 Mo (×2); C to 2 Mo"}, "top": {"eV_against_the_top_on_the_structures_mesh": 0.0, "parting_C6–H7_Å": 1.45, "bonded": "C to 3 Mo (×3); C to 1 Mo (×2); H to 1 Mo"}, "after": {"eV_against_the_top_on_the_structures_mesh": -0.97, "parting_C6–H7_Å": 3.06, "bonded": "C to 3 Mo (×3); C to 1 Mo (×2); H to 3 Mo"}}, "at_the_top": {"bonds_to_the_slab_Å": {"C1–Mo(s)": [2.03, 2.12, 2.23], "C2–Mo(s)": [2.36], "C4–Mo(s)": [2.41], "C6–Mo(s)": [2.16, 2.41, 2.68], "H7–Mo(s)": [1.82], "C8–Mo(s)": [2.04, 2.15, 2.22]}, "own_bonds_Å": {"C1–C2": 1.42, "C2–H3": 1.09, "C2–C4": 1.42, "C4–H5": 1.09, "C4–C6": 1.42, "C6–C8": 1.4}, "bader_charge_e": -2.1, "bader_charges_e": {"C1": -0.83, "C2": -0.09, "H3": 0.05, "C4": -0.07, "H5": 0.07, "C6": -0.37, "H7": -0.09, "C8": -0.76}, "work_function_eV": {"clean": 4.84, "with_it": 4.54}, "d_band_centre_of_the_bonded_atoms_when_clean_eV": -0.21, "largest_move_of_a_slab_atom_Å": 0.21, "wavenumbers_cm-1": "775i 217 245 297 361 402 409 434 486 513 572 711 769 795 867 973 1090 1185 1305 1339 1435 1644 3034 3079", "structure_Å": "C1 0.00 0.00 1.39; C2 0.48 0.92 2.37; H3 1.36 0.70 2.98; C4 -0.13 2.19 2.50; H5 0.29 2.96 3.14; C6 -1.29 2.48 1.74; H7 -1.93 1.18 1.67; C8 -2.06 3.60 1.37; Mo(s) -1.43 -0.69 0.14; Mo(s) 0.42 1.82 0.18; Mo(s) 1.36 -0.86 0.01; Mo(s) -2.53 1.84 0.09; Mo(s) -0.59 4.41 0.02; Mo(s) -3.40 4.46 0.10"}}, "run_times": ["a search for a fragment's poses with the learned potential PET-MAD (72 atoms): 267 s on 16 vCPUs (AMD EPYC).", "a search for a step's saddles with the learned potential PET-MAD (72 atoms): 292 s on 16 vCPUs (AMD EPYC).", "rev-vdW-DF2 search for a saddle and its ends in our DFT code, with the learned potential PET-MAD choosing the steps, 2 runs (72 atoms): 467 to 714 s each on 16 vCPUs (AMD EPYC).", "rev-vdW-DF2 relaxation of a slab in our DFT code (64 atoms): 29 s on 16 vCPUs (AMD EPYC).", "rev-vdW-DF2 single point on a slab in our DFT code, with a search for lower electronic states, 3 runs (64 to 72 atoms): 19 to 378 s each on 16 vCPUs (AMD EPYC).", "r²SCAN+rVV10 single point on a slab in our DFT code, with a search for lower electronic states, 2 runs (64 to 72 atoms): 123 to 155 s each on 16 vCPUs (AMD EPYC).", "optB88-vdW single point on a slab in our DFT code, with a search for lower electronic states, 2 runs (64 to 72 atoms): 37 to 60 s each on 16 vCPUs (AMD EPYC).", "RPBE single point on a slab in our DFT code, with a search for lower electronic states, 2 runs (64 to 72 atoms): 32 to 45 s each on 16 vCPUs (AMD EPYC).", "searches for saddles and their ends with a learned potential, and not DFT (72 atoms): 19 s on one shared H100.", "rev-vdW-DF2 force constants of an adsorbate by finite differences in our DFT code, 2 runs (72 atoms): 336 to 490 s each on 16 vCPUs (AMD EPYC)."]}